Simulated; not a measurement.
{"formula": "BN", "space_group": "F-43m", "property": "the elastic constants, and the bulk, shear and Young's moduli", "method": {"name": "small strains, starting from the crystal as relaxed in revPBE", "program": "our DFT code", "run_in": "revPBE", "as_run": ["Our DFT code strained the relaxed crystal, in revPBE."], "in_general": "The cell is strained slightly along each independent direction, its atoms are relaxed, and the elastic constants are read from the stresses, in the ground state's own method and magnetic order. The moduli are Hill's means for a dense polycrystal at 0 K. They say how a perfect crystal gives at first, and nothing of when it yields or breaks. Our DFT code, VASP or ABINIT gives the forces and stresses, and our own scripts fit the constants to them. Outside our DFT code they also relax the atoms, and they correct VASP's stress for its cutoff."}, "notes": ["Our DFT code strained the relaxed crystal, in revPBE."], "values": {"bulk_modulus_in_GPa": 362, "shear_modulus_in_GPa": 373, "Young's_modulus_in_GPa": 833}, "structure": {"cell": {"a": 3.639}, "sites": [["B", "4a", 0, 0, 0], ["N", "4c", 0.25, 0.25, 0.25]], "relaxed_in": "revPBE", "starting_structure": "a measured one from the Crystallography Open Database"}, "notes_on_the_results": {"notes": ["Elastic constants in GPa (atoms relaxed under strains of about 1%): C₁₁ = 763, C₁₂ = 161, C₄₄ = 431.", "A polycrystal, by Hill's mean: bulk modulus 362 GPa, shear modulus 373 GPa, Young's modulus 833 GPa, Poisson's ratio 0.12."]}, "run_times": {"this_calculation": ["Our DFT code, revPBE relaxation in a fixed cell for the elastic constants, 2 runs (2 atoms, 11×11×11 k-mesh, 3 steps): 5 to 7 s each on 4 vCPUs (Intel Xeon)."]}}